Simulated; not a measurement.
{"formula": "K2CdSn", "space_group": "Cmcm", "property": "second-order optical susceptibility", "method": {"name": "the symmetry of the structure as r²SCAN relaxed it, within 0.03 Å", "program": "dft", "known_error": "It is exact for that structure, but the relaxation can lose a weak distortion, and can't find one that the starting structure's symmetry forbids."}, "notes": ["The values leave out spin–orbit coupling.", "The remaining notes are on the crystal's structure and ground state.", "The crystal's relaxation began in space group Ama2 with 8 atoms in the primitive cell, and ended within 0.03 Å of the higher symmetry of space group Cmcm."], "caution": "The crystal's structure or ground state is in some doubt; see the notes after the results.", "values": {"powder_d_pm_per_V": 0.0, "largest_d_with_pump_and_harmonic_polarised_alike_pm_per_V": 0.0}, "structure": {"cell": {"a": 10.928, "b": 8.58, "c": 6.457}, "sites": [["K", "8g", 0.172, 0.3567, 0.25], ["Cd", "4a", 0, 0, 0], ["Sn", "4c", 0, 0.7364, 0.25]], "relaxed_in": "r²SCAN", "starting_structure": "a calculated one from the Materials Project"}, "ground_state": {"method": "r²SCAN", "program": "dft", "energy_above_hull_meV_per_atom": 0, "magnetic_order": "none"}, "notes_on_the_results": {"notes": ["It is zero, since the crystal has an inversion centre.", "The remaining notes are on the crystal's structure and ground state.", "Learned potentials relaxed some other structures of this formula and put them higher, and DFT didn't calculate them, so one may still be lower.", "In r²SCAN, a gap as narrow as this crystal's is often half the real one, or less."]}}